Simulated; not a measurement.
{"formula": "Y4IrTe2Se", "space_group": "P2/m", "property": "relaxed structure and formation energy", "method": {"name": "r²SCAN+rVV10", "program": "dft"}, "notes": ["A learned potential took the relaxation's first steps, and DFT finished it. No distortion of lower symmetry was looked for, except any that an order of spins or orbitals brings, so the crystal may be unstable against one.", "The values with spin–orbit coupling rest on a further run, with no atom moved and the spins started along c. All the others leave it out.", "The hull is built from a list of measured and predicted phases of these elements, in the same method. Most of those were relaxed by a learned potential and then loosely by DFT, which in a few left the potential's cell as it was.", "In our tests the cohesive energies of 22 transition metals missed by 0.4 eV per atom on average, and a compound carries its elements' errors in proportion.", "The states at the Fermi level are averaged over about 0.1 eV.", "A label such as Y1 counts that element's sites, in the structure's order.", "The formation energy is relative to hcp Y (ferromagnetic in r²SCAN+rVV10, unlike the real metal; the moments lower that metal by about 40 meV per Y atom), fcc Ir, trigonal Te and trigonal Se.", "Our list of phases has no other structure of this formula, so none was compared."], "caution": "Some of these results are doubtful; see the notes after them.", "structure": {"cell": {"a": 7.352, "b": 4.13, "c": 7.463, "beta": 108.59}, "sites": [["Y", "2m", 0.2426, 0, 0.782], ["Y", "2n", 0.2191, 0.5, 0.2082], ["Ir", "1a", 0, 0, 0], ["Te", "1f", 0, 0.5, 0.5], ["Te", "1g", 0.5, 0, 0.5], ["Se", "1e", 0.5, 0.5, 0]], "relaxed_in": "r²SCAN+rVV10", "before_relaxation": {"source": "a calculated one from the Alexandria database", "space_group": "P2/m", "cell": {"a": 7.409, "b": 4.156, "c": 7.499, "beta": 108.5}, "sites": [["Y", "2m", 0.2449, 0, 0.7815], ["Y", "2n", 0.2193, 0.5, 0.2075], ["Ir", "1a", 0, 0, 0], ["Te", "1f", 0, 0.5, 0.5], ["Te", "1g", 0.5, 0, 0.5], ["Se", "1e", 0.5, 0.5, 0]]}}, "values": {"formation_energy_eV_per_atom": -1.542, "energy_above_hull_meV_per_atom": 30, "cohesive_energy_eV_per_atom": 5.63, "band_gap_eV": 0.0, "states_at_fermi_level_per_eV_per_atom": 0.52, "unenhanced_sommerfeld_coefficient_mJ_per_K2_per_mol_of_atoms": 1.24, "density_g_per_cm3": 6.82, "volume_Å3_per_atom": 26.85, "magnetic_order": "antiferromagnetic", "kind_of_order_is_decided_in_this_method": false, "net_moment_μB_per_formula_unit": 0.0, "formation_energy_with_spin_orbit_eV_per_atom": -1.537, "band_gap_with_spin_orbit_eV": 0.0, "states_at_fermi_level_with_spin_orbit_per_eV_per_atom": 0.57, "dimensions_of_bonding": 3, "is_polar": false, "nearest_neighbours_Å": {"Y–Ir": 2.77, "Y–Se": 2.92, "Y–Te": 3.08}, "neighbours": {"Y1": "1 Ir at 2.77 Å, 2 Se at 2.92 Å and 3 Te (2 at 3.08 and 1 at 3.25 Å)", "Y2": "2 Ir at 2.77 Å, 1 Se at 2.95 Å, 3 Te (1 at 3.09 and 2 at 3.23 Å) and 1 Y at 3.69 Å", "Ir": "6 Y at 2.77 Å [octahedron, angles 84 to 96°]", "Te1": "6 Y (4 at 3.08 and 2 at 3.09 Å)", "Te2": "6 Y (4 at 3.23 and 2 at 3.25 Å)", "Se": "6 Y (4 at 2.92 and 2 at 2.95 Å)"}, "lowest_mixture_of_other_formulas": [{"formula": "Y6IrTe5", "space_group": "C2/m", "share_of_atoms": 0.6, "formation_energy_eV_per_atom": -1.528, "structure_is_by_analogy": true}, {"formula": "Y6IrSe5", "space_group": "C2/m", "share_of_atoms": 0.3, "formation_energy_eV_per_atom": -1.902, "structure_is_from": "Alexandria"}, {"formula": "YIr", "space_group": "Pm-3m", "share_of_atoms": 0.1, "formation_energy_eV_per_atom": -0.84, "structure_is_from": "the Materials Project"}], "energy_above_that_mixture_meV_per_atom": 30}, "notes_on_the_results": {"notes": ["Through its 3 Te and 2 Se, Y1 shares edges with 8 Y, and corners with 9 Y (Y–Se/Te–Y 81 to 180°). Through its 3 Te and 1 Se, Y2 shares edges with 5 Y, and corners with 10 Y (Y–Se/Te–Y 80 to 180°). That count leaves out Ir.", "The magnetic order is undecided, since the lowest states are too close to rank with confidence. Only some starts reach its moments, and DFT often gives such a metal moments that the real one lacks, so this one's may not be real."], "on_the_method": {"known_error": "On compounds with a large volume per atom in our tests, it missed measured formation enthalpies by 0.06 eV per atom and volumes by 1.7% on average. Its competing phases and elements may have used any of our builds. Put on one zero, their energies agreed within 0.13 meV per atom in nine of ten, but about one magnetic run in fifty ended in another state."}}, "run_times": {"relaxation_and_ground_state": ["The learned potential PET-MAD, first guess at the structure, which DFT may not use (8 atoms): 16 s on 4 vCPUs (AMD EPYC).", "r²SCAN+rVV10 single point, 3 runs (8 atoms): from 10 s (144 k-points, light settings) to 26 s (48 k-points, spin-polarised) on 4 vCPUs (AMD EPYC), summing to 49 s.", "r²SCAN+rVV10 single point, 11 runs: from 7 s (8 atoms, 144 k-points, spin-polarised, light settings) to 49 s (16 atoms, 216 k-points, spin-polarised) on 16 vCPUs (AMD EPYC), summing to 2.9 min.", "r²SCAN+rVV10 relaxation, 3 runs (spin-polarised): from 35 s (8 atoms, 168 k-points, 6 steps) to 92 s (16 atoms, 216 k-points, 5 steps) on 16 vCPUs (AMD EPYC), summing to 2.7 min.", "r²SCAN+rVV10 single point with band energies (16 atoms, 216 k-points, bands at 178 k-points, spin-polarised): 56 s on 16 vCPUs (AMD EPYC).", "r²SCAN+rVV10 single point with density of states (16 atoms, 48 k-points, 384-point k-mesh for the density of states, spin-polarised): 42 s on 16 vCPUs (AMD EPYC).", "r²SCAN+rVV10+SOC single point with density of states (16 atoms, 48 k-points, 384-point k-mesh for the density of states): 2.7 min on 16 vCPUs (AMD EPYC).", "Together these used 2.7 vCPU-hours."]}}